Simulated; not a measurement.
{"formula": "LaAu2Zn4", "space_group": "P4_2/mnm", "property": "plasma frequency and Fermi velocity", "method": {"name": "r²SCAN", "program": "The DFT code and BoltzTraP2 26.3.1", "known_error": "In our tests on 28 metals, its plasma frequencies missed the measured ones by 13% in the median and were mostly too high, most of all in the magnets Fe and FeSn, at 1.7 and 2.6 times the measured."}, "notes": ["BoltzTraP2 interpolated the bands from 1350 irreducible k-points. The sums over the Fermi surface are at 300 K, without spin–orbit coupling. The plasma frequency is Drude's, unscreened. All electrons are taken to have one mean free path λ, which isn't calculated. Correlations that make electrons heavier are left out."], "values": {"plasma_frequency_eV": 3.98, "rms_fermi_velocity_1e5_m_per_s": 6.22, "resistivity_times_mean_free_path_1e-16_ohm_m2": 21.2, "lowest_plasma_frequency_eV": 3.64, "highest_plasma_frequency_eV": 4.6, "resistivity_times_mean_free_path_along_best_axis_1e-16_ohm_m2": 18.2, "resistivity_times_mean_free_path_along_worst_axis_1e-16_ohm_m2": 23.1}, "structure": {"cell": {"a": 7.785, "c": 4.289}, "sites": [["La", "2a", 0, 0, 0], ["Au", "4f", 0.2867, 0.2867, 0], ["Zn", "8i", 0.1487, 0.59, 0]], "relaxed_in": "r²SCAN", "starting_structure": "a calculated one from the Alexandria database"}, "ground_state": {"method": "r²SCAN", "program": "dft", "energy_above_hull_meV_per_atom": 15, "magnetic_order": "none"}, "notes_on_the_results": {"notes": ["The plasma frequency is 3.64 eV in the ab plane and 4.60 along c, with a root mean square of 3.98. On their own k-mesh, these sums have 0.29 states per eV and atom at the Fermi level.", "The resistivity times λ is 23.1 × 10⁻¹⁶ Ω m² in the ab plane and 18.2 along c, with a harmonic mean of 21.2."]}, "run_times": {"this_property": ["r²SCAN single point with band energies, 10 runs (14 atoms, 225 k-points): from 12 s (bands at 42 k-points) to 38 s (bands at 675 k-points) on 16 vCPUs (AMD EPYC), summing to 4.1 min.", "BoltzTraP2, band interpolation and Boltzmann transport, 5 runs (14 atoms): from 3 s (7 bands, 42 irreducible k-points) to 18 s (8 bands, 1,350 irreducible k-points) on 4 vCPUs (AMD EPYC), summing to 40 s.", "Together these used 69 vCPU-minutes."]}}